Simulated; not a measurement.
{"formula": "NbRuP", "space_group": "Pnma", "property": "optical response and colour of a metal", "method": {"name": "r²SCAN", "program": "dft", "known_error": "In our tests on 21 metals, its reflectance near 633 nm missed the measured one by 4 percentage points in the median, but by 19 to 28 in copper, TiN and AuAl₂, and in an earlier test by 38 in VN."}, "notes": ["The spectrum is that of independent particles, without local fields or spin–orbit coupling. The free electrons' damping isn't calculated, but taken as 0.1 eV. The transitions between bands are smeared by 0.1 eV, and their lifetimes, which would smooth peaks and dips, are left out.", "A reflectance is a flat surface's at normal incidence, and the colour is that of its mirror reflection in daylight. They and ε are means over polarisations. The film is free-standing and has that mean ε, and the sunlight is AM1.5G. The sphere is far smaller than the wavelength, and a value for a range is a mean over photon energy.", "The lowest plasmon is taken as the first energy at which ε₁ rises through zero with an ε₂ under 2, or under 5 if that zero is sharp. The strongest peak of energy loss can lie far higher. Over 8 eV ε₁ often grazes zero, so the plasmon can be many eV wide, and another zero could have counted. Its energy hasn't been tested against measurement."], "values": {"unscreened_plasma_energy_of_free_electrons_eV": 1.97, "least_unscreened_plasma_energy_over_polarisations_eV": 1.56, "polarisation_of_plasmon_and_onset": "along b", "lowest_plasmon_eV": 23.54, "interband_onset_eV": null, "reflectance_percent": {"450 nm": 56, "550 nm": 56, "633 nm": 57, "650 nm": 57}, "permittivity_at_633_nm": {"ε1": 9.3, "ε2": 31}, "interband_ε2": {"0.5 eV": 32, "0.75 eV": 30, "1 eV": 36, "1.25 eV": 37, "1.5 eV": 37, "2 eV": 31, "3 eV": 22, "5 eV": 11}, "colour_CIELAB": {"L*": 80, "a*": 0, "b*": 0, "C*": 0}, "sunlight_absorbed_by_an_opaque_piece_percent": 42, "daylight_through_a_10_nm_film_percent": 15, "width_of_hyperbolic_range_eV": 0.0, "absorption_of_a_small_sphere_in_water_um2_per_um3": {"400 to 700 nm": 9.4, "700 to 1350 nm": 2.7}, "mean_interband_ε2_from_800_to_2500_nm": 35}, "structure": {"cell": {"a": 6.344, "b": 3.718, "c": 7.166}, "sites": [["Nb", "4c", 0.0241, 0.25, 0.172], ["Ru", "4c", 0.1448, 0.25, 0.5625], ["P", "4c", 0.27, 0.25, 0.8758]], "relaxed_in": "r²SCAN", "starting_structure": "a calculated one from the Materials Project"}, "ground_state": {"method": "r²SCAN", "program": "dft", "energy_above_hull_meV_per_atom": 0, "magnetic_order": "none"}, "notes_on_the_results": {"notes": ["The free electrons' plasma energy is 1.97 eV (2.1 along a, 2.2 along b and 1.6 along c). The plasmon is given for light polarised along b, where the crystal conducts best. That polarisation's ε₁ first rises through zero at 0.25 eV, but with an ε₂ of 76 that is too damped to count as a plasmon. The lowest zero that is sharp, or has little loss, is the plasmon at 23.54 eV.", "Up to 8 eV, the mean ε₂ of the transitions between bands has a local peak of 37 at 1.5 eV. For light polarised along b, the ε₂ of the transitions between bands is already over 1 at 0.3 eV, the lowest energy that is looked at, so no onset is given. A clear window, in which it stays under 1 just above the plasmon, is looked for only where the plasmon lies under 5 eV.", "At 633 nm, depending on the polarisation, it reflects 51% along a, 60% along b and 60% along c, a contrast of 10 points by the unrounded values.", "The absorption of a small sphere of it in water has no strong, clear peak between 0.5 and 5 eV, but rises to 45 μm² per μm³ by 5 eV. The sphere's plasmon needs ε₁ near −3.5 and a small ε₂.", "From 2.15 eV to 6.70 eV, ε₁ is negative for one polarisation and positive for another, and that is the widest of several such stretches. But to count as hyperbolic it has to be larger in size than ε₂ in both, and no such range is 0.05 eV wide. Within that stretch it comes nearest at 4.74 eV, where ε is −0.27 + 13i along a, 4.1 + 13i along b and −3.8 + 12i along c."]}, "run_times": {"this_property": ["r²SCAN single point with independent-particle optics (12 atoms, 360 k-points, 93 empty bands): 28 min on 4 vCPUs (AMD EPYC)."]}}